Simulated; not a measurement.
{"formula": "GeAsTe3", "space_group": "P2_1/m", "property": "electric field gradients and quadrupole couplings", "method": {"name": "r²SCAN+rVV10", "program": "dft", "known_error": "In our tests on 74 crystals, 83 quadrupole couplings of various elements lay typically 10% from the measured ones, and within 25% four times in five, though small ones can be far off."}, "notes": ["The gradients are for atoms at rest. Vzz is the tensor's principal value of largest size. A coupling is the size of eQVzz/h, for the isotope's tabulated quadrupole moment Q (Stone, IAEA, INDC(NDS)-0833, 2021). A site's number counts its element's sites in the structure's order.", "Spin–orbit coupling is left out, which can move the gradients at and beside Te. In our tests it moved some heavy elements' by next to nothing, and Bi's in Bi₂Se₃ by over half."], "caution": "Some of these results are doubtful; see the notes after them.", "structure": {"cell": {"a": 7.128, "b": 3.934, "c": 10.529, "beta": 103.98}, "sites": [["Ge", "2e", 0.2267, 0.25, 0.0036], ["As", "2e", 0.3803, 0.25, 0.3507], ["Te", "2e", 0.5157, 0.25, 0.8295], ["Te", "2e", 0.7468, 0.25, 0.495], ["Te", "2e", 0.9672, 0.25, 0.1656]], "relaxed_in": "r²SCAN+rVV10", "starting_structure": "a calculated one from the Alexandria database"}, "values": {"sites": {"Ge": {"Vzz_1e21_V_per_m2": 1.09, "asymmetry": 0.7, "isotope": "73Ge", "quadrupole_coupling_size_MHz": 5.17, "highest_NQR_line_MHz": 0.827}, "As": {"Vzz_1e21_V_per_m2": 3.23, "asymmetry": 0.47, "Vzz_axis": "at 57° to its shortest bond (to Te)", "isotope": "75As", "quadrupole_coupling_size_MHz": 24.3, "highest_NQR_line_MHz": 12.6}, "Te1": {"Vzz_1e21_V_per_m2": -13.2, "asymmetry": 0.12}, "Te2": {"Vzz_1e21_V_per_m2": 15.4, "asymmetry": 0.07}, "Te3": {"Vzz_1e21_V_per_m2": 11.8, "asymmetry": 0.47}}}, "ground_state": {"method": "r²SCAN+rVV10", "program": "dft", "energy_above_hull_meV_per_atom": 52, "magnetic_order": "none"}, "notes_on_the_results": {"notes": ["By Löwdin's projections, As's p orbital along the axis of Vzz holds 0.98 electrons, and the two across it 1.03 each on average. These counts move charge from anions to cations, so they compare only between sites with like neighbours, and to about 0.03 electron. In our tests an imbalance of under 0.2 electron followed the gradient poorly.", "At Ge, Te1, Te2 and Te3, a coarser mesh of k-points may change the gradient by up to a quarter, or by 0.04 × 10²¹ V/m² where it is small.", "The remaining notes are on the crystal's structure and ground state.", "Another structure of this formula, one built by analogy with a form of SnGeTe₃, in space group P-31m, whose strongest bonds, judged by their lengths, form layers, lies 37 meV per atom below the crystal."]}, "run_times": {"this_property": ["r²SCAN+rVV10 single point with electric field gradients, 2 runs (10 atoms): 20 s (660 k-points) and 39 s (1,404 k-points) on 16 vCPUs (AMD EPYC).", "r²SCAN+rVV10 single point (10 atoms, 336 k-points): 21 s on 16 vCPUs (AMD EPYC).", "Together these used 21 vCPU-minutes."]}}